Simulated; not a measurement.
{"formula": "Tl2SrPaBr8", "space_group": "P2/m", "property": "magnetic ground state among collinear orders", "method": {"name": "r²SCAN+rVV10", "program": "dft", "known_error": "On compounds of Ce, Yb and the actinides in our tests, it told rightly whether a magnet has a net moment or is an antiferromagnet in 29 of 41, and gave moments to 30 of 43 that have no magnetic order. Its competing phases and elements may have used any of our builds. Put on one zero, their energies agreed within 0.13 meV per atom in nine of ten, but about one magnetic run in fifty ended in another state."}, "notes": ["The moments are spins alone, and a site's is that within a sphere whose radius is about 0.4 of its atom's shortest bond.", "The values with spin–orbit coupling rest on a further run, with no atom moved and the spins started along c. All the others leave it out.", "Few compounds of Pa have been made, so a missing competing phase is likelier than usual.", "A partly filled 5f shell has several states in r²SCAN, and a calculation can end in one that is up to 0.1 eV per atom above the lowest, with another gap and another ranking of the magnetic orders.", "The moments on protactinium are the spins alone, without the orbital moment, which opposes the spin and is usually as large or larger. The real moments on protactinium, and their order, may be quite different, or they may vanish.", "r²SCAN puts the filled 5f levels of protactinium too high and the empty ones too low, so the real gap may be much wider than r²SCAN's, as it was by 1.5 to 2 eV in our tests of three dioxides.", "With spin–orbit coupling a gap in r²SCAN+rVV10 is usually too narrow, so it needn't be nearer the real one than the gap without."], "caution": "Some of these results are doubtful; see the notes after them.", "values": {"magnetic_order": "ferromagnetic", "kind_of_order_is_decided_in_this_method": false, "net_moment_μB_per_formula_unit": 1.0, "magnetisation_T": 0.025, "site_moments_μB": {"Pa": 0.96}, "with_spin_orbit": {"sizes_of_spin_moments_μB": {"Pa": 0.89}, "net_spin_moment_μB_per_formula_unit": 0.93}, "without_it_on_the_same_k_points": {"sizes_of_spin_moments_μB": {"Pa": 0.96}, "net_spin_moment_μB_per_formula_unit": 1.0}, "list_of_orders": [{"order": "spins opposed in none of the Pa–Pa pairs at 6.74 Å, all at 7.57 Å and all at 9.05 Å", "energy_meV_per_magnetic_atom": 0.0}, {"order": "spins opposed in none of the Pa–Pa pairs at 6.74 Å, all at 7.57 Å and none at 9.05 Å", "energy_meV_per_magnetic_atom": 0.0}, {"order": "spins opposed in none of the Pa–Pa pairs at 6.74 Å, none at 7.57 Å and all at 9.05 Å", "energy_meV_per_magnetic_atom": 0.0}, {"order": "parallel spins", "energy_meV_per_magnetic_atom": 0}, {"order": "spins opposed in all of the Pa–Pa pairs at 6.74 Å, none at 7.57 Å and all at 9.05 Å", "energy_meV_per_magnetic_atom": 0.2}]}, "structure": {"cell": {"a": 7.57, "b": 9.051, "c": 6.739, "beta": 95.12}, "sites": [["Tl", "2i", 0, 0.2468, 0], ["Sr", "1g", 0.5, 0, 0.5], ["Pa", "1h", 0.5, 0.5, 0.5], ["Br", "2m", 0.2736, 0, 0.1167], ["Br", "2n", 0.3062, 0.5, 0.1349], ["Br", "4o", 0.2735, 0.2713, 0.6165]], "relaxed_in": "r²SCAN+rVV10", "starting_structure": "a calculated one from the Alexandria database"}, "ground_state": {"method": "r²SCAN+rVV10", "program": "dft", "energy_above_hull_meV_per_atom": 86}, "notes_on_the_results": {"notes": ["By their coarse meshes of k-points, the list's energies can be several meV off.", "The lowest orders that were compared lie within 1 meV per magnetic atom of each other, so in this method the crystal would order only below about 10 K, if at all, unless other pairs of spins couple more strongly.", "The crystal's relaxation moved far from the starting structure.", "Started from a learned potential's guess instead, DFT relaxes the crystal into another form, with space group P2/m and 37.65 Å³ per atom, which is 8 meV per atom lower, and which the energy above the hull doesn't count. That form is ferromagnetic, with moments of up to 0.96 μB within atomic spheres.", "The magnetic order is undecided, since the lowest states are too close to rank with confidence. One of them has opposed spins and no net moment, and the values are for another.", "This is the lowest state found from 13 collinear starts. The list's distances and energies, per Pa, are from rougher runs with fewer k-points, on the structure relaxed from parallel spins. With the full k-points, and relaxed only where that promised a gain, the best other state lies within 0.1 meV per Pa of it. In the rougher runs, an opposed order at +0.2 meV per Pa has a gap in r²SCAN+rVV10 that is 0.05 eV wider than parallel spins'. The list leaves out further states, from +0.2 up."]}}